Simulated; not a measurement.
{"fragment": "RhF6", "formula": "RhF6", "covered_by": "F*, 10 in the cell, or 9.9 a nm²", "face": "RhAl(110)", "about": "Part of a network of reactions for the thermal atomic layer deposition of RhAl on itself. The slab was cut from the crystal at rev-vdW-DF2's lattice (a = 2.990 Å), and is 6.4 Å thick, with its lowest 50% of atoms held and Al and Rh outermost. In rev-vdW-DF2 it had the lowest surface energy of 8 endings of 5 low-index faces that aren't polar, each in its smallest cell, at chemical potentials midway between those of the film's equilibria with its two neighbouring solids. In rev-vdW-DF2's tests of this slab with Cl, CO and an adatom, a finer k-mesh than the energies' moved an energy of adsorption by up to 0.04 eV (2.3%), a wider cell (where the site was the same) by 0.009 eV (0.5%), and more held layers by 0.06 eV (3.7%), where the percentages are of those energies' mean size.", "method": "Plane-wave PAW DFT in our DFT code. rev-vdW-DF2 made the structures and vibrations, from starts that learned potentials proposed, and r²SCAN+rVV10, optB88-vdW and RPBE are single points on those structures. optB88-vdW is close kin to rev-vdW-DF2, so their agreement shows little. RPBE has no dispersion, so it binds large fragments too weakly, to the slab and to each other. A star marks what is adsorbed. Energies are electronic, with no zero-point energy unless they say so. PET-MAD ran with D3 dispersion. The slab is Al32Rh32, with its lowest 32 atoms held, in a cell of 1.01 nm² by 25 Å, with a dipole correction. Its k-mesh is 2×2 shifted for structures and 3×3 for energies, which are extrapolated from a Gaussian smearing of 0.2 eV. Each energy had a search for lower electronic states. rev-vdW-DF2's also tested for a magnet, and the other methods have spin only where it found one. In a bond or a structure the slab's atoms are marked (s) and the layer's (l), and z is from the slab's highest atom under the layer alone. Atoms count as bonded within 1.22 times the sum of their covalent radii plus 0.1 Å, and hollows of different stacking aren't told apart. Wavenumbers are with the slab held still, so by the reduced mass the stretch of a bond to one of its atoms is too low, by up to about half where that atom is much the lighter. The layer is held still too, so the stretch of a heavy atom's bond to one of its light atoms can be several times too low. The layer's copies are spectators, and whatever the equation names is added to them. Every structure has that same count, which stay whole on the slab but are arranged anew, and its energy is taken against the layer alone, as its own search arranged it, which needn't be the lowest way. What is added can squeeze the spectators into the rest of a small cell, which can cost more than on a wide face at this coverage. Only a metal atom that is added, bare or in a complex, may bond to spectators, and not if one of its ligands is their like. Any other bond to one counts as another species, and so as another step. Whether such a layer would form, or last at a process's temperature, isn't tested here.", "the_layer_alone_in_rev-vdW-DF2": {"copies_by_their_bonds": {"F to 2 Al": 6, "F to 1 Al": 3, "F to 1 Al and 1 Rh": 1}, "it_rebuilds_the_face": "It moves atoms of the slab by up to about 1.8 Å."}, "known_errors": ["Against 9 binding energies of H, O and small molecules on Ru, Rh and Ir, derived from measurements, the mean absolute error was 0.33 eV (29% of the mean size) in rev-vdW-DF2, 0.49 (43%) in r²SCAN+rVV10, 0.33 (29%) in optB88-vdW and 0.29 (25%) in RPBE. In rev-vdW-DF2, all of them were too strong. RPBE's error is mostly that of NH₃ and two alkanes, which it binds too weakly or not at all. In rev-vdW-DF2, 7 differences between them of over 0.2 eV (0.61 on average) were 25% off, and 100% had the right sign. So rev-vdW-DF2 missed our pass mark (0.2 eV and 25%, with differences under 50% off and 85% right in sign). Trends between faces are barely tested. No measured case had a halogen, a precursor or a large ligand, or was on Mo or a compound.", "In all 26 whole reactions that were checked against tabulated enthalpies (of metal halides, carbonyls and RuO₄), all four methods put the way from the gaseous precursor to the film too far uphill, by a mean 1.6 to 1.9 eV a molecule (47% to 57% of the mean size). Their spread doesn't show this error, and how it's shared among the steps is unknown.", "That check is of clean faces. Among spectators only two values were checked, water's binding among O on Ru and CO's barrier to burning among O on Rh (with 0.44 of a layer, against the measured 0.5), and the mean absolute error was 0.18 eV (20% of the mean size) in rev-vdW-DF2, 0.33 (37%) in r²SCAN+rVV10, 0.18 (21%) in optB88-vdW and 0.27 (30%) in RPBE. These are too few for a pass.", "A lower arrangement may exist. A fragment that is no step's reactant has seldom had such a start.", "Of 161 random states and tops on covered faces, a search twice as long from another seed found one lower by over 0.1 eV for 29 (18%), by 1.12 eV at most, and only a higher one for 25. It found one for 1 of the 2 that had none.", "In 14 random cases with no spin in the narrower cells, VASP's r²SCAN+rVV10 gave the saddles' heights over their two ends within 0.008 eV of this program's on average (1.0% of their mean size), and 0.04 eV at worst."], "search": "The learned potential PET-MAD relaxed 112 starts, and then 96 changes to the lowest. The starts brought the free molecule down onto the layer or into a hole in it, or took its poses from the clean face, so a lower form may lie behind a barrier. One more had DFT's state on the clean face, held while the spectators settled. Some were set aside, as one of the slab's atoms left its site (37 starts); it broke up (11 starts); it bonded to a spectator (2 starts). Another learned potential relaxed the lowest again. DFT relaxed 5 of the proposed structures.", "reaction": "RhF6(g) → RhF6*", "its_energy_eV": {"covered": {"rev-vdW-DF2": -6.95, "r²SCAN+rVV10": -8.29, "optB88-vdW": -7.54, "RPBE": -4.94, "range": "3.35 eV, 48% of their mean size (1.34 eV without RPBE)", "signs": "agree"}}, "in_rev-vdW-DF2": {"bonded": "Rh to 2 Al; F to 1 Al (×4); F to 1 Al and 1 Rh", "bonds_to_the_slab_Å": {"Rh1–Al(s)": [2.91, 2.99], "F2–Al(s)": [1.79], "F4–Al(s)": [1.79], "F5–Al(s)": [1.85], "F5–Rh(s)": [2.39], "F6–Al(s)": [1.85], "F7–Al(s)": [1.84]}, "own_bonds_Å": {"Rh1–F2": 2.06, "Rh1–F3": 1.88, "Rh1–F4": 2.04, "Rh1–F5": 2.13, "Rh1–F6": 2.03, "Rh1–F7": 1.97}, "bader_charge_e": -2.69, "bader_charges_e": {"Rh1": 1.51, "F2": -0.75, "F3": -0.51, "F4": -0.72, "F5": -0.79, "F6": -0.71, "F7": -0.7}, "work_function_eV": {"the_layer_alone": 6.12, "with_it": 6.53}, "to_the_nearest_spectators_Å": ["F7–F(l) 2.41", "F5–F(l) 2.47", "F5–F(l) 2.49"], "structure_Å": "Rh1 0.00 0.00 1.49; F2 -0.78 -1.90 1.23; F3 -0.71 0.08 3.24; F4 1.84 -0.79 1.85; F5 0.97 -0.12 -0.40; F6 0.46 1.97 1.45; F7 -1.63 0.94 0.90; Al(s) -0.88 2.50 0.30; Al(s) 2.53 -0.92 0.20; Al(s) -0.54 -2.70 -0.35; Rh(s) -0.94 -0.44 -1.80; F(l) -3.67 0.71 -0.36; F(l) 1.30 -2.54 -0.06; F(l) 3.22 0.81 0.14"}, "notes": ["So that value says nothing of the layer's effect, and isn't given."], "doubts": ["Some of these results are doubtful; see the notes after them."], "notes_on_the_results": {"doubts": ["RhF6*, with the layer, moves an atom of the slab by about 2.22 Å, so it doesn't simply lie on the face as that was cut.", "In rev-vdW-DF2 1 of 5 starts of RhF6* didn't stay as they were. The lowest of those became RhF5* + F*, 0.20 eV below the given state, which may be short-lived.", "On PET-MAD 30 of 112 starts of RhF6* broke up, so it may split where it reaches the slab, as most of those starts put it in a ready hole in the layer. Its state is only the lowest that stayed whole."]}, "run_times": ["a search for a fragment's layers with the learned potential PET-MAD (84 atoms): 1,673 s on 16 vCPUs (AMD EPYC).", "anneals by molecular dynamics, and relaxations with a learned potential, and not DFT (74 atoms): 95 s on one shared H100.", "relaxations with a learned potential, and not DFT, 2 runs (74 to 81 atoms): 1 to 2 s each on one shared H100.", "rev-vdW-DF2 relaxation of a slab in our DFT code, 10 runs (74 to 81 atoms): 67 to 223 s each on 16 vCPUs (AMD EPYC, Intel Xeon).", "rev-vdW-DF2 single point on a slab in our DFT code, with a search for lower electronic states, 6 runs (74 to 81 atoms): 39 to 382 s each on 16 vCPUs (AMD EPYC, Intel Xeon).", "a search for a fragment's poses with the learned potential PET-MAD (71 atoms): 1,091 s on 16 vCPUs (AMD EPYC).", "a search for a fragment's poses among spectators with the learned potential PET-MAD (81 atoms): 1,001 s on 16 vCPUs (Intel Xeon).", "a search for spectators' places around a held fragment with the learned potential PET-MAD (81 atoms): 233 s on 16 vCPUs (AMD EPYC).", "r²SCAN+rVV10 single point on a slab in our DFT code, with a search for lower electronic states, 3 runs (74 to 81 atoms): 155 to 291 s each on 16 vCPUs (Intel Xeon).", "optB88-vdW single point on a slab in our DFT code, with a search for lower electronic states, 3 runs (74 to 81 atoms): 29 to 87 s each on 16 vCPUs (AMD EPYC, Intel Xeon).", "RPBE single point on a slab in our DFT code, with a search for lower electronic states, 3 runs (74 to 81 atoms): 45 to 79 s each on 16 vCPUs (Intel Xeon).", "rev-vdW-DF2 force constants of an adsorbate by finite differences in our DFT code, 2 runs (81 atoms): 173 to 204 s each on 16 vCPUs (AMD EPYC)."]}